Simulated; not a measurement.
{"formula": "Ca2YBiO6", "space_group": "R-3", "property": "Bader charges", "method": {"name": "r²SCAN, with Bader's analysis of the density", "program": "our DFT code", "known_error": "In our tests on over 100 crystals, our DFT code's and VASP's mean charges of an element differed by 0.01 e in the median, and by about 0.3 e at most, in perchlorates, where our DFT code's match a calculation with all the electrons."}, "notes": ["A Bader charge is not an oxidation state: in a salt it's usually smaller, and in an alloy it also counts how the atoms share the space.", "Our own script averages the atoms' charges, and gives any maximum of the density on a bond between two like atoms of a non-metal or metalloid to those atoms.", "The values leave out spin–orbit coupling.", "The remaining notes are on the crystal's structure and ground state.", "The gap in r²SCAN is typically 20 to 30% too narrow, by our tests."], "caution": "The crystal's structure or ground state is in some doubt; see the notes after the results.", "structure": {"cell": {"a": 5.853, "c": 14.456}, "sites": [["Ca", "6c", 0, 0, 0.2774], ["Y", "3a", 0, 0, 0], ["Bi", "3b", 0, 0, 0.5], ["O", "18f", 0.0277, 0.4045, 0.2545]], "relaxed_in": "r²SCAN", "starting_structure": "a calculated one from the Alexandria database"}, "values": {"mean_charges_e": {"Ca": 1.6, "Y": 2.23, "Bi": 2.61, "O": -1.34}, "mean_basin_volumes_Å3": {"Ca": 12.6, "Y": 12.4, "Bi": 12.3, "O": 15.5}}, "ground_state": {"method": "r²SCAN", "program": "our DFT code", "energy_above_hull_meV_per_atom": 18, "magnetic_order": "none"}, "notes_on_the_results": {"notes": ["The remaining notes are on the crystal's structure and ground state.", "Another structure of this formula, one from Alexandria in space group R3, lies 18 meV per atom below the crystal."]}, "run_times": {"this_property": ["Our DFT code, r²SCAN single point with Bader charges (10 atoms, 320 k-points): 13 s on 4 vCPUs (AMD EPYC)."]}}